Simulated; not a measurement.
{"formula": "SrNi2Fe2O7", "space_group": "I4/mmm", "property": "magnetic ground state among collinear orders", "method": {"name": "r²SCAN+U (U = 2.4 eV on Ni and 2.5 eV on Fe)", "program": "dft", "known_error": "On oxides and halides with a U in our tests, it told rightly whether a magnet has a net moment or is an antiferromagnet in 158 of 184, missed measured ordered moments by 0.3 μB on average, and gave an order to 10 of 11 that really have none. Its competing phases and elements may have used any of our builds. Put on one zero, their energies agreed within 0.13 meV per atom in nine of ten, but about one magnetic run in fifty ended in another state."}, "notes": ["The moments are spins alone, and a site's is that within a sphere whose radius is about 0.4 of its atom's shortest bond.", "A label such as O1 counts that element's sites, in the structure's order."], "caution": "Some of these results are doubtful; see the notes after them.", "structure": {"cell": {"a": 4.025, "c": 15.767}, "sites": [["Sr", "2a", 0, 0, 0], ["Ni", "4d", 0, 0.5, 0.25], ["Fe", "4e", 0, 0, 0.3832], ["O", "2b", 0, 0, 0.5], ["O", "4e", 0, 0, 0.2601], ["O", "8g", 0, 0.5, 0.1229]], "relaxed_in": "r²SCAN+U (U = 2.4 eV on Ni and 2.5 eV on Fe)", "starting_structure": "a calculated one from the Alexandria database"}, "values": {"magnetic_order": "antiferromagnetic", "kind_of_order_is_decided_in_this_method": true, "net_moment_μB_per_formula_unit": 0.0, "site_moments_μB": {"Ni": [1.47, -1.47], "Fe": [3.59, -3.59], "O1": [0.11, -0.11], "O3": [0.05, -0.05, 0.0]}, "list_of_orders": [{"order": "parallel spins", "energy_meV_per_magnetic_atom": 0}, {"order": "spins opposed in all of the Ni–Ni pairs at 2.81 Å, half of the Fe–Ni pairs at 2.94 Å, none of the Fe–Fe pairs at 3.71 Å, none of the Ni–Ni pairs at 3.97 Å, none of the Fe–Fe pairs at 3.97 Å and all at 5.17 Å", "energy_meV_per_magnetic_atom": 1.0}, {"order": "spins opposed in none of the Ni–Ni pairs at 2.81 Å, half of the Fe–Ni pairs at 2.94 Å, none of the Fe–Fe pairs at 3.71 Å, none of the Ni–Ni pairs at 3.97 Å, none of the Fe–Fe pairs at 3.97 Å and all at 5.17 Å", "energy_meV_per_magnetic_atom": 4.8}, {"order": "Fe opposed to Ni (spins opposed in none of the Ni–Ni pairs at 2.81 Å, all of the Fe–Ni pairs at 2.94 Å, none of the Fe–Fe pairs at 3.71 Å, none of the Ni–Ni pairs at 3.97 Å, none of the Fe–Fe pairs at 3.97 Å and none at 5.17 Å)", "energy_meV_per_magnetic_atom": 8.7}, {"order": "the ground state's order (spins opposed in half of the Ni–Ni pairs at 2.81 Å, 1/4 of the Fe–Ni pairs at 2.94 Å, none of the Fe–Fe pairs at 3.71 Å, half of the Ni–Ni pairs at 3.97 Å, half of the Fe–Fe pairs at 3.97 Å and half at 5.17 Å)", "energy_meV_per_magnetic_atom": 22}, {"order": "spins opposed in half of the Ni–Ni pairs at 2.81 Å, half of the Fe–Ni pairs at 2.94 Å, all of the Fe–Fe pairs at 3.71 Å, all of the Ni–Ni pairs at 3.97 Å, all of the Fe–Fe pairs at 3.97 Å and half at 5.17 Å", "energy_meV_per_magnetic_atom": 123}]}, "ground_state": {"method": "r²SCAN+U", "program": "dft", "energy_above_hull_meV_per_atom": 90}, "notes_on_the_results": {"notes": ["By their coarse meshes of k-points, the list's energies can be several meV off.", "Spins are opposed in half of the Ni–Ni pairs at 2.85 Å and in 1/4 of the Fe–Ni pairs at 2.91 Å. The pairs that O bridges at over 140° are Fe–O–Fe at 3.68 Å (180°), all parallel; Fe–O–Fe at 4.03 Å (175°), half opposed; and Ni–O–Ni at 4.03 Å (171°), half opposed.", "This is the lowest state found from 16 collinear starts. The list's distances and energies, per Ni or Fe atom, are from rougher runs with fewer k-points, on the structure relaxed from parallel spins. With the two compared states relaxed and with the full k-points, this state lies 10.1 meV per Ni or Fe atom below parallel spins. The list leaves out further states, from +5.3 up.", "In its magnetic order, a distortion strains the crystal by up to 2.6% and shifts atoms by up to 0.06 Å, which is averaged out in the structure that is given. Before that averaging, Fe has 6 O at 1.84 to 2.08 Å; Ni has 6 O at 1.97 to 2.07 Å.", "The electrons with a U may settle in several states, and this is the lowest that a search found in this cell.", "The crystal comes out as a metal with its U, which suits insulators: a U favours moments, and an order of charges or orbitals that would open a gap can be missed."]}}